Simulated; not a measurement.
{"formula": "YZr2Sn", "space_group": "Cmcm", "property": "relaxed structure and formation energy", "method": {"name": "r²SCAN", "program": "dft", "known_error": "On alloys and other crystals with few anions or none in our tests, it missed measured formation enthalpies by 0.05 eV per atom and volumes by 1.5% on average. Its competing phases and elements may have used one too. Put on one zero, their energies agreed within 0.13 meV per atom in nine of ten, but about one magnetic run in fifty ended in another state."}, "notes": ["A learned potential took the relaxation's first steps, and DFT finished it. No distortion of lower symmetry was looked for, except any that an order of spins or orbitals brings, so the crystal may be unstable against one.", "The values with spin–orbit coupling rest on a further run, with no atom moved. All the others leave it out.", "The hull is built from a list of measured and predicted phases of these elements, in the same method. Most of those were relaxed by a learned potential and then loosely by DFT, which in a few left the potential's cell as it was.", "In our tests the cohesive energies of 22 transition metals missed by 0.4 eV per atom on average, and a compound carries its elements' errors in proportion.", "The states at the Fermi level are averaged over about 0.1 eV.", "A label such as Zr1 counts that element's sites, in the structure's order.", "The formation energy is relative to hcp Y (ferromagnetic in r²SCAN, unlike the real metal; the moments lower that metal by about 40 meV per Y atom), ω-Zr (lower in r²SCAN than its usual form) and grey Sn.", "Our list of phases has no other structure of this formula, so none was compared.", "r²SCAN puts grey tin, the reference for Sn, about 0.1 eV per atom too far below white tin, the metal (against the real difference in Mehl et al., arXiv:2010.07168). So a metal's formation energy can be about 0.1 eV too high for each Sn atom, as our fit to measured intermetallics also finds, with a wide scatter. That changes its energy above the hull only where elemental Sn is a competing phase."], "structure": {"cell": {"a": 4.386, "b": 21.362, "c": 4.396}, "sites": [["Y", "4c", 0, 0.1902, 0.25], ["Zr", "4c", 0, 0.5526, 0.25], ["Zr", "4c", 0, 0.9457, 0.25], ["Sn", "4c", 0, 0.3396, 0.25]], "relaxed_in": "r²SCAN", "before_relaxation": {"source": "a calculated one from the Alexandria database", "space_group": "Cmcm", "cell": {"a": 4.388, "b": 21.371, "c": 4.386}, "sites": [["Y", "4c", 0, 0.1908, 0.25], ["Zr", "4c", 0, 0.553, 0.25], ["Zr", "4c", 0, 0.9457, 0.25], ["Sn", "4c", 0, 0.3396, 0.25]]}}, "values": {"formation_energy_eV_per_atom": -0.543, "energy_above_hull_meV_per_atom": 0, "cohesive_energy_eV_per_atom": 5.23, "band_gap_eV": 0.0, "states_at_fermi_level_per_eV_per_atom": 0.48, "unenhanced_sommerfeld_coefficient_mJ_per_K2_per_mol_of_atoms": 1.12, "density_g_per_cm3": 6.29, "volume_Å3_per_atom": 25.74, "magnetic_order": "none", "formation_energy_with_spin_orbit_eV_per_atom": -0.544, "band_gap_with_spin_orbit_eV": 0.0, "states_at_fermi_level_with_spin_orbit_per_eV_per_atom": 0.48, "dimensions_of_bonding": 3, "is_polar": false, "nearest_neighbours_Å": {"Zr–Zr": 3.11, "Zr–Sn": 3.15, "Y–Sn": 3.17}, "neighbours": {"Y": "5 Sn (4 at 3.17 and 1 at 3.19 Å) and 4 Zr (2 at 3.64 and 2 at 3.67 Å)", "Zr1": "8 Zr (4 at 3.11, 2 at 3.14 and 2 at 3.17 Å), 2 Sn at 3.18 Å and 2 Y at 3.67 Å [cuboctahedron]", "Zr2": "8 Zr (4 at 3.11, 2 at 3.17 and 2 at 3.19 Å), 2 Sn at 3.15 Å and 2 Y at 3.64 Å [cuboctahedron]", "Sn": "4 Zr (2 at 3.15 and 2 at 3.18 Å) and 5 Y (4 at 3.17 and 1 at 3.19 Å)"}, "lowest_mixture_of_other_formulas": [{"formula": "YZrSn", "space_group": "P4/nmm", "share_of_atoms": 0.75, "formation_energy_eV_per_atom": -0.708, "structure_is_from": "Alexandria"}, {"formula": "Zr", "share_of_atoms": 0.25}], "energy_above_that_mixture_meV_per_atom": -12}, "notes_on_the_results": {"notes": ["The relaxed crystal is itself among the listed phases, one from Alexandria.", "No lower state came from starting with parallel or opposed spins."]}, "run_times": {"relaxation_and_ground_state": ["The learned potential PET-MAD, first guess at the structure, which DFT may not use (8 atoms): 14 s on 4 vCPUs (AMD EPYC).", "r²SCAN single point, 8 runs (8 atoms): from 13 s (48 k-points, spin-polarised) to 37 s (270 k-points, spin-polarised, light settings) on 4 vCPUs, summing to 2.8 min.", "r²SCAN single point, 4 runs (16 atoms, 120 k-points, spin-polarised, light settings): 17 to 24 s each on 16 vCPUs (AMD EPYC), summing to 81 s.", "r²SCAN relaxation (8 atoms, 243 k-points, 6 steps): 49 s on 4 vCPUs (Intel Xeon Platinum 8259CL).", "r²SCAN single point with band energies (8 atoms, 270 k-points, bands at 214 k-points): 30 s on 4 vCPUs (Intel Xeon 6975P-C).", "r²SCAN single point with density of states (8 atoms, 100 k-points, 800-point k-mesh for the density of states): 14 s on 4 vCPUs (Intel Xeon 6975P-C).", "r²SCAN+SOC single point with density of states (8 atoms, 100 k-points, 800-point k-mesh for the density of states): 48 s on 4 vCPUs (AMD EPYC 9R45).", "Together these used 43 vCPU-minutes."]}}